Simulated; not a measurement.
{"formula": "GeO2", "space_group": "P4_2/mnm", "property": "point defect", "of": {"defect": "interstitial H"}, "method": {"name": "HSE06 supercell at one k-point, with the atoms relaxed from where r²SCAN left them after a search in PBEsol, and corrected for its size, with r²SCAN's changes of energy in a larger supercell of 234 atoms", "program": "VASP 6.6.1, with our DFT code for the band gap and the permittivities, and pydefect 0.10.1 for the correction", "known_error": "Hydrogen's levels were 0.09 eV from measured ones on average in eight semiconductors, though in wide gaps it came out deep where a shallow state is also seen; those tests had no larger supercell and no relaxation in the hybrid."}, "notes": ["Charges from +1 to −1 were calculated, in a supercell of 96 atoms whose images lie 10.5 Å apart. There, at one mean-value k-point, away from Γ, VASP relaxed ten defect structures with PBEsol, and then, with r²SCAN, the best at each charge that the defect held. A relaxation stops, often at its first step in the second functional, once it is predicted to gain under 4 meV more in the first or 8 meV in the second, and that gain is counted. One that runs out of steps may have up to 50 meV left. The size correction (after Kumagai and Oba) uses a static permittivity of 10.4 to 14.1 by axis.", "Only the nearest neighbours are listed, so longer bonds may be left out.", "The remaining notes are on the crystal's structure and ground state.", "The gap in r²SCAN is typically 20 to 30% too narrow, by our tests."], "caution": "Some of these results are doubtful; see the notes after them.", "structure": {"cell": {"a": 4.411, "c": 2.87}, "sites": [["Ge", "2a", 0, 0, 0], ["O", "4f", 0.306, 0.306, 0]], "relaxed_in": "r²SCAN", "starting_structure": "a measured one from the Crystallography Open Database"}, "values": {"host_band_gap_eV": 3.76, "stable_charges": [1, 0], "transition_levels": [{"charges": "+1/0", "above_valence_band_eV": 3.74, "below_conduction_band_eV": 0.02, "kind": "shallow donor"}]}, "ground_state": {"method": "r²SCAN", "program": "our DFT code", "energy_above_hull_meV_per_atom": 0, "magnetic_order": "none"}, "notes_on_the_results": {"notes": ["VASP then relaxed the perfect cell and two of the defect's structures in HSE06, on the same lattice. The perfect cell's atoms hardly moved. The valence-band top is the perfect cell's highest level, moved by r²SCAN's step from its k-point to the true top. The gap of 3.76 eV is HSE06's by our DFT code on r²SCAN's structure, plus the 0.02 eV by which relaxing widened it at the cell's k-point.", "With r²SCAN, VASP also relaxed the states that are stable or nearly so in a larger supercell, of 234 atoms whose images lie 13.5 Å apart, and corrected them likewise. That changed their energies by 0.00 eV at +1. HSE06 wasn't run in that cell, and its energies at those charges are given the same changes.", "As the Fermi level rises through the gap, the defect's charge goes from +1 to 0. (+1/0) is shallow: no deeper state of its electron was found, and a hydrogen-like model with a calculated band mass of 0.27 free-electron masses binds it by roughly 0.022 eV. No negative state was found to be stable in the gap.", "Counting from the valence-band top, the study from r²SCAN's energies, in HSE06's gap of 3.74 eV on r²SCAN's structure, has (+1/0) shallow, about 0.022 eV from the conduction-band bottom by a hydrogen-like model.", "At a charge of +1, it has 1 O at 1.00 Å.", "In HSE06 some of the charge is in a band at a charge of 0, so that state is left out.", "The defect's own relaxation in HSE06 gained 0.01 eV at +1.", "From H₂ gas at 1000 K and 1 bar, whatever else that would form, H⁺ costs −1.51 eV with the Fermi level at the valence-band top.", "These further numbers aren't settled. A state at a charge of 0 isn't counted, since some of the charge is in a band. If it is counted, then by HSE06's own states, at +1 and 0, (+1/0) lies 0.74 eV inside the conduction band. The energy of so spread an electron depends on the cell. At its one k-point, the perfect crystal's lowest empty level lies 1.05 eV above the conduction-band bottom, and the electron gains up to 0.15 eV by exchange with itself.", "A shallow level's depth isn't the hybrid's own, since the model takes its mass and permittivity from the study in r²SCAN. HSE06 often makes so wide a gap too narrow, by a few tenths of an eV or, in the widest, by over 2 eV, so levels may lie further from one edge or both than is given, and one just inside the true gap may be missed."]}, "run_times": {"this_property": ["Our DFT code, r²SCAN single point (6 atoms, 160 k-points): 4 s on 4 vCPUs (AMD EPYC).", "Our DFT code, HSE06 single point (6 atoms, 200 k-points): 10 s on 16 vCPUs (AMD EPYC).", "Our DFT code, r²SCAN single point with band energies (6 atoms, 490 k-points, bands at 4 k-points): 6 s on 4 vCPUs (AMD EPYC).", "Our DFT code, r²SCAN DFPT Γ-point phonons, permittivity and Born charges with their ground state (6 atoms, 250 k-points, 250-point k-mesh for the density and further k-points of its own for the field's response): 24 s on 4 vCPUs (AMD EPYC).", "pydefect, finite-size charge corrections, 14 runs: 2 to 4 s each on 4 vCPUs (AMD EPYC), summing to 35 s.", "Its runs, timed or not, include those on the perfect crystal, and the semilocal search for the defect's structures."]}}